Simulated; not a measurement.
{"fragment": "CH3CH(CH3)O", "formula": "C3H7O", "face": "Rh(111)", "about": "Part of a network of reactions for the thermal atomic layer deposition of Rh on itself. The slab was cut from the crystal at rev-vdW-DF2's lattice (a = 3.811 Å), and is 6.6 Å thick, with its lowest 50% of atoms held. In rev-vdW-DF2's tests of this slab with Cl, CO and an adatom, a finer k-mesh than the energies' moved an energy of adsorption by up to 0.01 eV (0.6%), a wider cell (where the site was the same) by 0.04 eV (2.1%), and more held layers by 0.06 eV (3.0%), where the percentages are of those energies' mean size. The clean slab has no moment in rev-vdW-DF2, but r²SCAN+rVV10 has a magnetic state that is 3 meV an atom lower, which isn't used.", "method": "Plane-wave PAW DFT. rev-vdW-DF2 made the structures and vibrations, from starts that learned potentials proposed, and r²SCAN+rVV10, optB88-vdW and RPBE are single points on those structures. optB88-vdW is close kin to rev-vdW-DF2, so their agreement shows little, and RPBE has no dispersion, so it binds large fragments too weakly. A star marks what is adsorbed. Each fragment is alone in its cell on a clean face, where a film that grows is crowded and rough. Energies are electronic, with no zero-point energy unless they say so. The slab is Rh64, with its lowest 32 atoms held, in a cell of 1.01 nm² by 25 Å, with a dipole correction. Its k-mesh is 2×2 shifted for structures and 3×3 shifted for energies, which are extrapolated from a Gaussian smearing of 0.2 eV. Each energy had a search for lower electronic states. rev-vdW-DF2's also tested for a magnet, and the other methods have spin only where it found one. Free molecules and solids were relaxed in rev-vdW-DF2 too, in cells and meshes of their own, and each method has one cutoff for them and the slab. Atoms count as bonded within 1.22 times the sum of their covalent radii plus 0.1 Å, and hollows of different stacking aren't told apart. Wavenumbers are with the slab held still, so by the reduced mass the stretch of a bond to one of its atoms is too low, by up to about half where that atom is much the lighter.", "search": "The learned potential PET-MAD relaxed 112 starts, which were made by docking it at random sites. It then tried 64 changes to the lowest. Another learned potential relaxed 144 more starts. DFT relaxed 5 of the proposed structures.", "known_errors": ["Against 9 binding energies of H, O and small molecules on Ru, Rh and Ir, derived from measurements, the mean absolute error was 0.33 eV (29% of the mean size) in rev-vdW-DF2, 0.49 (43%) in r²SCAN+rVV10, 0.33 (29%) in optB88-vdW and 0.29 (25%) in RPBE. In rev-vdW-DF2, all of them were too strong. RPBE's error is mostly that of NH₃ and two alkanes, which it binds too weakly or not at all. In rev-vdW-DF2, 7 differences between them of over 0.2 eV (0.61 on average) were 25% off, and 100% had the right sign. So rev-vdW-DF2 missed our pass mark (0.2 eV and 25%, with differences under 50% off and 85% right in sign). Trends between faces are barely tested. No measured case had a halogen, a precursor or a large ligand, or was on Mo or a compound.", "A random 75 early fragments were searched again, about three times as hard and from another seed. In rev-vdW-DF2 that found a state over 0.1 eV lower (3% of a mean formation energy) in 6 of them, by at most 0.8 eV. The larger ones among them had had about 50 to 65 starts on PET-MAD, where later ones have 112."], "first_starts_that_became_something_else_on_PET-MAD": {"CH3C(CH3)O* + H*": 1}, "formation_energy_eV": {"reaction": "3 CH4(g) + H2O(g) → CH3CH(CH3)O* + 3.5 H2(g)", "rev-vdW-DF2": 1.54, "r²SCAN+rVV10": 1.56, "optB88-vdW": 1.43, "RPBE": 3.03, "range": "1.60 eV, 85% of their mean size (0.13 eV without RPBE)", "signs": "agree"}, "in_rev-vdW-DF2": {"bonded": "O to 3 Rh", "bonds_to_the_slab_Å": {"O11–Rh(s)": [2.12, 2.13, 2.13]}, "own_bonds_Å": {"C1–C5": 1.52, "C5–C7": 1.52, "C5–O11": 1.46}, "bader_charge_e": -0.39, "bader_charges_e": {"C1": 0.02, "C5": 0.44, "C7": 0.02, "O11": -0.95}, "work_function_eV": {"clean": 5.43, "with_it": 4.64}, "d_band_centre_of_the_bonded_atoms_when_clean_eV": -1.77, "largest_move_of_a_slab_atom_Å": 0.06, "wavenumbers_cm-1": "39 53 68 183 196 221 239 307 383 489 517 794 882 906 916 1067 1115 1146 1284 1308 1344 1359 1419 1422 1432 1445 2919 2925 2931 2996 3000 3011 3016", "poses_and_their_eV_above_it_on_the_structures_mesh": [["O to 3 Rh", 0.0], ["O to 2 Rh", 0.2]], "structure_Å": "C1 0.00 0.00 3.38; H2 -0.92 0.51 3.04; H3 0.00 -1.03 2.98; H4 -0.01 -0.05 4.48; C5 1.23 0.76 2.91; H6 2.15 0.23 3.21; C7 1.27 2.20 3.38; H8 2.15 2.72 2.98; H9 1.30 2.24 4.47; H10 0.37 2.74 3.03; O11 1.25 0.75 1.45; Rh(s) 1.26 -0.85 0.04; Rh(s) -0.13 1.54 0.04; Rh(s) 2.64 1.54 0.04"}, "run_times": ["a search for a fragment's poses with the learned potential PET-MAD (75 atoms): 532 s on 16 vCPUs (AMD EPYC).", "relaxations with a learned potential, and not DFT (75 atoms): 27 s on one shared H100.", "rev-vdW-DF2 relaxation of a slab, 6 runs (64 to 75 atoms): 27 to 318 s each on 16 vCPUs (AMD EPYC).", "rev-vdW-DF2 single point on a slab, with a search for lower electronic states, 3 runs (64 to 75 atoms): 18 to 382 s each on 16 vCPUs (AMD EPYC).", "r²SCAN+rVV10 single point on a slab, with a search for lower electronic states, 2 runs (64 to 75 atoms): 101 to 194 s each on 16 vCPUs (AMD EPYC).", "optB88-vdW single point on a slab, with a search for lower electronic states, 2 runs (64 to 75 atoms): 40 to 67 s each on 16 vCPUs (AMD EPYC).", "RPBE single point on a slab, with a search for lower electronic states, 2 runs (64 to 75 atoms): 29 to 54 s each on 16 vCPUs (AMD EPYC).", "rev-vdW-DF2 force constants of an adsorbate by finite differences in the DFT code, 2 runs (75 atoms): 498 to 723 s each on 16 vCPUs (AMD EPYC)."]}